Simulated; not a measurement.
{"fragment": "SiH2Cl2", "formula": "SiH2Cl2", "covered_by": "F*, 24 in the cell, or 15.7 a nm²", "face": "TaSi₂(10-12)", "about": "Part of a network of reactions for the thermal atomic layer deposition of TaSi2 on itself. The slab was cut from the crystal at rev-vdW-DF2's lattice (a = 4.800, c = 6.586 Å), and is 7.6 Å thick, with its lowest 52% of atoms held and Si outermost. In rev-vdW-DF2 it had the lowest surface energy of 24 endings of 6 low-index faces that aren't polar, each in its smallest cell, at chemical potentials midway between those of the film's equilibria with its two neighbouring solids. In rev-vdW-DF2's tests of this slab with Cl, CO and an adatom, a finer k-mesh than the energies' moved an energy of adsorption by up to 0.009 eV (0.6%), a wider cell (where the site was the same) by 0.01 eV (0.7%), and more held layers by 0.06 eV (3.8%), where the percentages are of those energies' mean size.", "method": "Plane-wave PAW DFT in our DFT code. rev-vdW-DF2 made the structures and vibrations, from starts that learned potentials proposed, and r²SCAN+rVV10, optB88-vdW and RPBE are single points on those structures. optB88-vdW is close kin to rev-vdW-DF2, so their agreement shows little. RPBE has no dispersion, so it binds large fragments too weakly, to the slab and to each other. A star marks what is adsorbed. Energies are electronic, with no zero-point energy unless they say so. PET-MAD ran with D3 dispersion. The slab is Ta27Si60, with its lowest 45 atoms held, in a cell of 1.53 nm² by 27.5 Å, with a dipole correction. Its k-mesh is 2×2 shifted for structures and 3×3 shifted for energies, which are extrapolated from a Gaussian smearing of 0.2 eV. Each energy had a search for lower electronic states. rev-vdW-DF2's also tested for a magnet, and the other methods have spin only where it found one. In a bond or a structure the slab's atoms are marked (s) and the layer's (l), and z is from the slab's highest atom under the layer alone. Atoms count as bonded within 1.22 times the sum of their covalent radii plus 0.1 Å, and hollows of different stacking aren't told apart. Wavenumbers are with the slab held still, so by the reduced mass the stretch of a bond to one of its atoms is too low, by up to about half where that atom is much the lighter. The layer is held still too, so the stretch of a heavy atom's bond to one of its light atoms can be several times too low. The layer's copies are spectators, and whatever the equation names is added to them. Every structure has that same count, which stay whole on the slab but are arranged anew, and its energy is taken against the layer alone, as its own search arranged it, which needn't be the lowest way. What is added can squeeze the spectators into the rest of a small cell, which can cost more than on a wide face at this coverage. Only a metal atom that is added, bare or in a complex, may bond to spectators, and not if one of its ligands is their like. Any other bond to one counts as another species, and so as another step. Whether such a layer would form, or last at a process's temperature, isn't tested here.", "the_layer_alone_in_rev-vdW-DF2": {"copies_by_their_bonds": {"F to 1 Si": 12, "F to 1 Si and 1 Ta": 11, "F to 2 Si": 1}, "it_rebuilds_the_face": "It moves atoms of the slab by up to about 1.8 Å."}, "known_errors": ["Against 9 binding energies of H, O and small molecules on Ru, Rh and Ir, derived from measurements, the mean absolute error was 0.33 eV (29% of the mean size) in rev-vdW-DF2, 0.49 (43%) in r²SCAN+rVV10, 0.33 (29%) in optB88-vdW and 0.29 (25%) in RPBE. In rev-vdW-DF2, all of them were too strong. RPBE's error is mostly that of NH₃ and two alkanes, which it binds too weakly or not at all. In rev-vdW-DF2, 7 differences between them of over 0.2 eV (0.61 on average) were 25% off, and 100% had the right sign. So rev-vdW-DF2 missed our pass mark (0.2 eV and 25%, with differences under 50% off and 85% right in sign). Trends between faces are barely tested. No measured case had a halogen, a precursor or a large ligand, or was on Mo or a compound.", "That check is of clean faces. Among spectators only two values were checked, water's binding among O on Ru and CO's barrier to burning among O on Rh (with 0.44 of a layer, against the measured 0.5), and the mean absolute error was 0.18 eV (20% of the mean size) in rev-vdW-DF2, 0.33 (37%) in r²SCAN+rVV10, 0.18 (21%) in optB88-vdW and 0.27 (30%) in RPBE. These are too few for a pass.", "A lower arrangement may exist. A fragment that is no step's reactant has seldom had such a start.", "Of 161 random states and tops on covered faces, a search twice as long from another seed found one lower by over 0.1 eV for 29 (18%), by 1.12 eV at most, and only a higher one for 25. It found one for 1 of the 2 that had none.", "In 14 random cases with no spin in the narrower cells, VASP's r²SCAN+rVV10 gave the saddles' heights over their two ends within 0.008 eV of this program's on average (1.0% of their mean size), and 0.04 eV at worst."], "search": "The learned potential PET-MAD relaxed 112 starts, and then 192 changes to the lowest. The starts brought the free molecule down onto the layer or into a hole in it, or took its poses from the clean face, so a lower form may lie behind a barrier. Some were set aside, as one of the slab's atoms left its site (20 starts); it broke up (17 starts); a spectator rose out of contact with the slab (2 starts). Another learned potential relaxed the lowest again. DFT relaxed 4 of the proposed structures.", "reaction": "SiH2Cl2(g) → SiH2Cl2*", "its_energy_eV": {"covered": {"rev-vdW-DF2": -0.34, "r²SCAN+rVV10": -0.38, "optB88-vdW": -0.48, "RPBE": 0.17, "range": "0.65 eV, 190% of their mean size (0.14 eV without RPBE)", "signs": "differ, but only by RPBE's"}, "clean": {"rev-vdW-DF2": -0.88, "r²SCAN+rVV10": -0.91, "optB88-vdW": -0.73, "RPBE": 0.03}}, "rise_from_the_clean_face_eV": {"rev-vdW-DF2": 0.54, "r²SCAN+rVV10": 0.53, "optB88-vdW": 0.25, "RPBE": 0.14, "range": "0.40 eV, 110% of their mean size (0.29 eV without RPBE)", "signs": "agree"}, "in_rev-vdW-DF2": {"bonded": "it lies clear of the slab", "bonded_on_the_clean_face": "Si to 1 Si and 2 Ta; H to 1 Ta (×2)", "bonds_to_the_slab_Å": "none, and the nearest contact is 3.08 Å", "own_bonds_Å": {"Cl1–Si2": 2.06, "Si2–H3": 1.49, "Si2–H4": 1.48, "Si2–Cl5": 2.05}, "bader_charge_e": 0.03, "bader_charges_e": {"Cl1": -0.73, "Si2": 2.75, "H3": -0.64, "H4": -0.62, "Cl5": -0.73}, "work_function_eV": {"the_layer_alone": 6.0, "with_it": 6.09}, "wavenumbers_cm-1": "20 26 39 43 50 88 180 500 559 583 696 840 919 2157 2219", "to_the_nearest_spectators_Å": ["H3–F(l) 2.90", "Si2–F(l) 3.26", "Si2–F(l) 3.42"], "structure_Å": "Cl1 0.00 0.00 2.86; Si2 -1.77 0.93 2.36; H3 -1.80 1.12 0.89; H4 -2.90 0.10 2.85; Cl5 -1.86 2.78 3.23; F(l) -1.57 2.78 -1.48; F(l) -1.88 -1.86 0.68; F(l) 0.82 2.67 0.97"}, "notes": ["SiH2Cl2* is bound differently on the clean face (Si to 1 Si and 2 Ta; H to 1 Ta (×2)), so the two faces' values are of unlike states."], "doubts": ["Some of these results are doubtful; see the notes after them."], "notes_on_the_results": {"doubts": ["SiH2Cl2*, with the layer, moves an atom of the slab by about 1.88 Å, so it doesn't simply lie on the face as that was cut.", "On PET-MAD 26 of 112 starts of SiH2Cl2* broke up, so it may split where it reaches the slab, as most of those starts put it in a ready hole in the layer. Its state is only the lowest that stayed whole.", "In rev-vdW-DF2 2 of 4 starts of SiH2Cl2* on the clean face didn't stay as they were. The lowest of those became SiHCl2* + H*, 0.06 eV above the given state, which may be short-lived."]}, "run_times": ["a search for a fragment's layers with the learned potential PET-MAD (123 atoms): 4,101 s on 16 vCPUs (AMD EPYC).", "anneals by molecular dynamics, and relaxations with a learned potential, and not DFT (111 atoms): 147 s on one shared H100.", "relaxations with a learned potential, and not DFT, 2 runs (111 to 116 atoms): 1 to 2 s each on one shared H100.", "rev-vdW-DF2 relaxation of a slab in our DFT code, 9 runs (111 to 116 atoms): 88 to 698 s each on 16 vCPUs (AMD EPYC, Intel Xeon).", "rev-vdW-DF2 single point on a slab in our DFT code, with a search for lower electronic states, 6 runs (111 to 116 atoms): 43 to 805 s each on 16 vCPUs (AMD EPYC, Intel Xeon).", "a search for a fragment's poses with the learned potential PET-MAD (92 atoms): 640 s on 16 vCPUs (AMD EPYC).", "a search for a fragment's poses among spectators with the learned potential PET-MAD (116 atoms): 1,625 s on 16 vCPUs (Intel Xeon).", "r²SCAN+rVV10 single point on a slab in our DFT code, with a search for lower electronic states, 3 runs (111 to 116 atoms): 232 to 655 s each on 16 vCPUs (AMD EPYC, Intel Xeon).", "optB88-vdW single point on a slab in our DFT code, with a search for lower electronic states, 3 runs (111 to 116 atoms): 72 to 98 s each on 16 vCPUs (AMD EPYC).", "RPBE single point on a slab in our DFT code, with a search for lower electronic states, 3 runs (111 to 116 atoms): 59 to 70 s each on 16 vCPUs (AMD EPYC).", "rev-vdW-DF2 force constants of an adsorbate by finite differences in our DFT code (116 atoms): 826 s on 16 vCPUs (Intel Xeon)."]}